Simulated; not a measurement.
{"series": "A free film of Hf0.5Zr0.5O2 with faces that come from the fluorite cube's {110}, 8 layers of cations thick, with its lattice free, bare", "what_changes": "the phase and its face", "about": "These values are gathered from the members' own records, and the series may have further members that aren't given here. A pair of members is compared in the methods that have both. The methods disagree on it if two put it in opposite orders, each by more than any stated margin, and it's otherwise too close to tell if one is within that margin. Signs are counted likewise. A percentage is null where the mean size is within the margin. Agreement between methods doesn't show that they're right.", "quantities": [{"quantity": "the mean surface energy of its two faces, in J/m²", "methods_and_checks": ["Single points, in VASP unless another code is named, on r²SCAN+rVV10 structures that the learned potential PET-MAD searched, at 0 K with static nuclei. One-shot HSE06 is HSE06's energy and levels on r²SCAN+rVV10's orbitals, without self-consistency. r²SCAN+rVV10's bare surface energies, as means over Wulff shapes, against 17 measured on oxides, nearly all by calorimetry on powders: 28% off on average (our mark is 25%), and 7 are too large in size; the changes between them are 79% off (mark 50%), and 37 of 49 go the right way. This missed our marks. The measurements disagree too: monoclinic ZrO2 has 3.45 J/m² by its heat of solution (Radha et al., 2009), and 1.93 by that of adsorbing water (Drazin and Castro, 2015). r²SCAN+rVV10's shifts of the outer atoms, against 18 from diffraction on TiO2, Al2O3, MgO and ZnO: 64% off on average (our mark is 40%), and 12 are too large in size; 16 of 18 have the right sign. This missed our marks. A search with twice the effort, from another seed, found a lower form, by over 0.02 J/m², in 0 of 40 bare films that keep their phase. The largest gain was 0.00 J/m², or 0% of their mean surface energy. The records give the forms so found, but a film with no such start may have missed as much."], "members": [{"member": "monoclinic (P2₁/c), (-101)", "r²SCAN+rVV10": 1.683, "r²SCAN": 1.481, "PBEsol": 1.359, "LDA": 1.547, "one-shot HSE06": 1.377, "HSE06": 1.374}, {"member": "monoclinic (P2₁/c), (011)", "r²SCAN+rVV10": 1.865, "r²SCAN": 1.644, "PBEsol": 1.537, "LDA": 1.734, "one-shot HSE06": 1.524, "HSE06": 1.522}, {"member": "monoclinic (P2₁/c), (110)", "r²SCAN+rVV10": 1.766, "r²SCAN": 1.535, "PBEsol": 1.419, "LDA": 1.617, "one-shot HSE06": 1.404, "HSE06": 1.4}, {"member": "polar orthorhombic (Pca2₁), (011)", "note": "It has left its phase, as it was cut."}, {"member": "polar orthorhombic (Pca2₁), (101)", "note": "It has left its phase, as it was cut, and its middle fits the monoclinic (P2₁/c) crystal."}, {"member": "polar orthorhombic (Pca2₁), (110)", "r²SCAN+rVV10": 1.945, "r²SCAN": 1.699, "PBEsol": 1.576, "LDA": 1.782, "one-shot HSE06": 1.573, "HSE06": 1.57, "PBEsol in Quantum ESPRESSO": 1.585}, {"member": "tetragonal (P4₂/nmc), (100)", "note": "It has left its phase, as it was cut."}, {"member": "tetragonal (P4₂/nmc), (112)", "note": "It has left its phase, as it was cut, and its middle fits the polar orthorhombic (Pca2₁) crystal. DFT relaxed no start in that phase."}], "agreement": {"margin": 0.02, "all methods": {"on_each_member's_sign": {"agree": 4, "disagree": 0}, "on_each_pair's_order": {"agree": 6, "disagree": 0}}, "r²SCAN against r²SCAN+rVV10": {"on_each_member's_sign": {"agree": 4, "disagree": 0}, "on_each_pair's_order": {"agree": 6, "disagree": 0}, "mean_difference": -0.225, "mean_absolute_difference_as_percent_of_the_mean_size": 12.4, "mean_absolute_difference_in_changes_between_members_as_percent_of_their_mean_size": 16.0}, "PBEsol against r²SCAN+rVV10": {"on_each_member's_sign": {"agree": 4, "disagree": 0}, "on_each_pair's_order": {"agree": 6, "disagree": 0}, "mean_difference": -0.342, "mean_absolute_difference_as_percent_of_the_mean_size": 18.8, "mean_absolute_difference_in_changes_between_members_as_percent_of_their_mean_size": 17.4}, "LDA against r²SCAN+rVV10": {"on_each_member's_sign": {"agree": 4, "disagree": 0}, "on_each_pair's_order": {"agree": 6, "disagree": 0}, "mean_difference": -0.145, "mean_absolute_difference_as_percent_of_the_mean_size": 8.0, "mean_absolute_difference_in_changes_between_members_as_percent_of_their_mean_size": 12.3}, "one-shot HSE06 against r²SCAN+rVV10": {"on_each_member's_sign": {"agree": 4, "disagree": 0}, "on_each_pair's_order": {"agree": 6, "disagree": 0}, "mean_difference": -0.345, "mean_absolute_difference_as_percent_of_the_mean_size": 19.0, "mean_absolute_difference_in_changes_between_members_as_percent_of_their_mean_size": 24.7}, "HSE06 against r²SCAN+rVV10": {"on_each_member's_sign": {"agree": 4, "disagree": 0}, "on_each_pair's_order": {"agree": 6, "disagree": 0}, "mean_difference": -0.348, "mean_absolute_difference_as_percent_of_the_mean_size": 19.2, "mean_absolute_difference_in_changes_between_members_as_percent_of_their_mean_size": 25.0}}}, {"quantity": "the film's energy over the compound's usual crystal, in meV per cation", "methods_and_checks": ["Single points, in VASP unless another code is named, on r²SCAN+rVV10 structures that the learned potential PET-MAD searched, at 0 K with static nuclei. One-shot HSE06 is HSE06's energy and levels on r²SCAN+rVV10's orbitals, without self-consistency. r²SCAN+rVV10's bare surface energies, as means over Wulff shapes, against 17 measured on oxides, nearly all by calorimetry on powders: 28% off on average (our mark is 25%), and 7 are too large in size; the changes between them are 79% off (mark 50%), and 37 of 49 go the right way. This missed our marks. The measurements disagree too: monoclinic ZrO2 has 3.45 J/m² by its heat of solution (Radha et al., 2009), and 1.93 by that of adsorbing water (Drazin and Castro, 2015). r²SCAN+rVV10's shifts of the outer atoms, against 18 from diffraction on TiO2, Al2O3, MgO and ZnO: 64% off on average (our mark is 40%), and 12 are too large in size; 16 of 18 have the right sign. This missed our marks. A search with twice the effort, from another seed, found a lower form, by over 0.02 J/m², in 0 of 40 bare films that keep their phase. The largest gain was 0.00 J/m², or 0% of their mean surface energy. The records give the forms so found, but a film with no such start may have missed as much."], "members": [{"member": "monoclinic (P2₁/c), (-101)", "r²SCAN+rVV10": 460.0, "r²SCAN": 404.7, "PBEsol": 371.4, "LDA": 423.0, "one-shot HSE06": 376.3, "HSE06": 375.5}, {"member": "monoclinic (P2₁/c), (011)", "r²SCAN+rVV10": 546.9, "r²SCAN": 482.3, "PBEsol": 450.9, "LDA": 508.5, "one-shot HSE06": 447.0, "HSE06": 446.4}, {"member": "monoclinic (P2₁/c), (110)", "r²SCAN+rVV10": 526.6, "r²SCAN": 457.7, "PBEsol": 423.1, "LDA": 482.1, "one-shot HSE06": 418.5, "HSE06": 417.3}, {"member": "polar orthorhombic (Pca2₁), (011)", "note": "It has left its phase, as it was cut.", "r²SCAN+rVV10": 432.6, "r²SCAN": 370.9, "PBEsol": 330.0, "LDA": 381.6, "one-shot HSE06": 334.2, "HSE06": 332.5}, {"member": "polar orthorhombic (Pca2₁), (101)", "note": "It has left its phase, as it was cut, and its middle fits the monoclinic (P2₁/c) crystal.", "r²SCAN+rVV10": 459.8, "r²SCAN": 400.9, "PBEsol": 367.0, "LDA": 419.6, "one-shot HSE06": 367.8, "HSE06": 366.9}, {"member": "polar orthorhombic (Pca2₁), (110)", "r²SCAN+rVV10": 597.9, "r²SCAN": 543.4, "PBEsol": 508.4, "LDA": 555.8, "one-shot HSE06": 518.5, "HSE06": 518.1}, {"member": "tetragonal (P4₂/nmc), (100)", "note": "It has left its phase, as it was cut.", "r²SCAN+rVV10": 432.5, "r²SCAN": 370.8, "PBEsol": 330.1, "LDA": 381.7, "one-shot HSE06": 334.4, "HSE06": 332.7}, {"member": "tetragonal (P4₂/nmc), (112)", "note": "It has left its phase, as it was cut, and its middle fits the polar orthorhombic (Pca2₁) crystal. DFT relaxed no start in that phase.", "r²SCAN+rVV10": 597.9, "r²SCAN": 543.4, "PBEsol": 508.6, "LDA": 556.3, "one-shot HSE06": 519.0, "HSE06": 518.6}], "agreement": {"margin": 3.0, "all methods": {"on_each_member's_sign": {"agree": 8, "disagree": 0}, "on_each_pair's_order": {"agree": 25, "disagree": 0, "too_close_to_tell": 3}}, "r²SCAN against r²SCAN+rVV10": {"on_each_member's_sign": {"agree": 8, "disagree": 0}, "on_each_pair's_order": {"agree": 25, "disagree": 0, "too_close_to_tell": 3}, "mean_difference": -60.0, "mean_absolute_difference_as_percent_of_the_mean_size": 11.8, "mean_absolute_difference_in_changes_between_members_as_percent_of_their_mean_size": 7.5}, "PBEsol against r²SCAN+rVV10": {"on_each_member's_sign": {"agree": 8, "disagree": 0}, "on_each_pair's_order": {"agree": 25, "disagree": 0, "too_close_to_tell": 3}, "mean_difference": -95.6, "mean_absolute_difference_as_percent_of_the_mean_size": 18.9, "mean_absolute_difference_in_changes_between_members_as_percent_of_their_mean_size": 9.2}, "LDA against r²SCAN+rVV10": {"on_each_member's_sign": {"agree": 8, "disagree": 0}, "on_each_pair's_order": {"agree": 25, "disagree": 0, "too_close_to_tell": 3}, "mean_difference": -43.2, "mean_absolute_difference_as_percent_of_the_mean_size": 8.5, "mean_absolute_difference_in_changes_between_members_as_percent_of_their_mean_size": 7.5}, "one-shot HSE06 against r²SCAN+rVV10": {"on_each_member's_sign": {"agree": 8, "disagree": 0}, "on_each_pair's_order": {"agree": 25, "disagree": 0, "too_close_to_tell": 3}, "mean_difference": -92.3, "mean_absolute_difference_as_percent_of_the_mean_size": 18.2, "mean_absolute_difference_in_changes_between_members_as_percent_of_their_mean_size": 15.4}, "HSE06 against r²SCAN+rVV10": {"on_each_member's_sign": {"agree": 8, "disagree": 0}, "on_each_pair's_order": {"agree": 25, "disagree": 0, "too_close_to_tell": 3}, "mean_difference": -93.3, "mean_absolute_difference_as_percent_of_the_mean_size": 18.4, "mean_absolute_difference_in_changes_between_members_as_percent_of_their_mean_size": 15.9}}}, {"quantity": "the film's gap, in eV", "methods_and_checks": ["Single points, in VASP unless another code is named, on r²SCAN+rVV10 structures that the learned potential PET-MAD searched, at 0 K with static nuclei. One-shot HSE06 is HSE06's energy and levels on r²SCAN+rVV10's orbitals, without self-consistency. The crystals' ionisation energies in HSE06, one-shot or self-consistent, against 9 from photoemission on oxides and GaN: 7% off on average (our mark is 10%), and 3 are too large in size; the changes between them are 71% off (mark 50%), and 24 of 27 go the right way. This missed our marks. A search with twice the effort, from another seed, found a lower form, by over 0.02 J/m², in 0 of 40 bare films that keep their phase. The largest gain was 0.00 J/m², or 0% of their mean surface energy. The records give the forms so found, but a film with no such start may have missed as much. One-shot gaps are wider than self-consistent ones by 10% in TiO2, 32% in CeO2, and within 5% of them in our other compounds that had both."], "members": [{"member": "monoclinic (P2₁/c), (-101)", "r²SCAN+rVV10": 4.63, "one-shot HSE06": 5.84, "HSE06": 5.75}, {"member": "monoclinic (P2₁/c), (011)", "r²SCAN+rVV10": 4.28, "one-shot HSE06": 5.47, "HSE06": 5.34}, {"member": "monoclinic (P2₁/c), (110)", "r²SCAN+rVV10": 4.22, "one-shot HSE06": 5.37, "HSE06": 5.21}, {"member": "polar orthorhombic (Pca2₁), (011)", "note": "It has left its phase, as it was cut.", "r²SCAN+rVV10": 4.44, "one-shot HSE06": 5.63, "HSE06": 5.54}, {"member": "polar orthorhombic (Pca2₁), (101)", "note": "It has left its phase, as it was cut, and its middle fits the monoclinic (P2₁/c) crystal.", "r²SCAN+rVV10": 4.16, "one-shot HSE06": 5.39, "HSE06": 5.3}, {"member": "polar orthorhombic (Pca2₁), (110)", "r²SCAN+rVV10": 4.08, "one-shot HSE06": 5.28, "HSE06": 5.15}, {"member": "tetragonal (P4₂/nmc), (100)", "note": "It has left its phase, as it was cut.", "r²SCAN+rVV10": 4.43, "one-shot HSE06": 5.63, "HSE06": 5.54}, {"member": "tetragonal (P4₂/nmc), (112)", "note": "It has left its phase, as it was cut, and its middle fits the polar orthorhombic (Pca2₁) crystal. DFT relaxed no start in that phase.", "r²SCAN+rVV10": 4.08, "one-shot HSE06": 5.28, "HSE06": 5.15}], "agreement": {"margin": 0.05, "all methods": {"on_each_member's_sign": {"agree": 8, "disagree": 0}, "on_each_pair's_order": {"agree": 24, "disagree": 1, "too_close_to_tell": 3}}, "one-shot HSE06 against r²SCAN+rVV10": {"on_each_member's_sign": {"agree": 8, "disagree": 0}, "on_each_pair's_order": {"agree": 25, "disagree": 0, "too_close_to_tell": 3}, "mean_difference": 1.2, "mean_absolute_difference_as_percent_of_the_mean_size": 27.9, "mean_absolute_difference_in_changes_between_members_as_percent_of_their_mean_size": 10.6}, "HSE06 against r²SCAN+rVV10": {"on_each_member's_sign": {"agree": 8, "disagree": 0}, "on_each_pair's_order": {"agree": 24, "disagree": 1, "too_close_to_tell": 3}, "mean_difference": 1.08, "mean_absolute_difference_as_percent_of_the_mean_size": 25.2, "mean_absolute_difference_in_changes_between_members_as_percent_of_their_mean_size": 23.0}}}, {"quantity": "the crystal's ionisation energy through the film's faces, as their mean, in eV", "methods_and_checks": ["Single points, in VASP unless another code is named, on r²SCAN+rVV10 structures that the learned potential PET-MAD searched, at 0 K with static nuclei. One-shot HSE06 is HSE06's energy and levels on r²SCAN+rVV10's orbitals, without self-consistency. The crystals' ionisation energies in HSE06, one-shot or self-consistent, against 9 from photoemission on oxides and GaN: 7% off on average (our mark is 10%), and 3 are too large in size; the changes between them are 71% off (mark 50%), and 24 of 27 go the right way. This missed our marks. A search with twice the effort, from another seed, found a lower form, by over 0.02 J/m², in 0 of 40 bare films that keep their phase. The largest gain was 0.00 J/m², or 0% of their mean surface energy. The records give the forms so found, but a film with no such start may have missed as much. One-shot gaps are wider than self-consistent ones by 10% in TiO2, 32% in CeO2, and within 5% of them in our other compounds that had both."], "members": [{"member": "monoclinic (P2₁/c), (-101)", "r²SCAN+rVV10": 6.84, "one-shot HSE06": 7.58, "HSE06": 7.51}, {"member": "monoclinic (P2₁/c), (011)", "r²SCAN+rVV10": 6.43, "one-shot HSE06": 7.16, "HSE06": 7.09}, {"member": "monoclinic (P2₁/c), (110)", "r²SCAN+rVV10": 6.2, "one-shot HSE06": 6.93, "HSE06": 6.86}, {"member": "polar orthorhombic (Pca2₁), (011)", "note": "It has left its phase, as it was cut."}, {"member": "polar orthorhombic (Pca2₁), (101)", "note": "It has left its phase, as it was cut, and its middle fits the monoclinic (P2₁/c) crystal."}, {"member": "polar orthorhombic (Pca2₁), (110)", "r²SCAN+rVV10": 6.23, "one-shot HSE06": 6.98, "HSE06": 6.91}, {"member": "tetragonal (P4₂/nmc), (100)", "note": "It has left its phase, as it was cut."}, {"member": "tetragonal (P4₂/nmc), (112)", "note": "It has left its phase, as it was cut, and its middle fits the polar orthorhombic (Pca2₁) crystal. DFT relaxed no start in that phase."}], "agreement": {"margin": 0.05, "all methods": {"on_each_member's_sign": {"agree": 4, "disagree": 0}, "on_each_pair's_order": {"agree": 5, "disagree": 0, "too_close_to_tell": 1}}, "one-shot HSE06 against r²SCAN+rVV10": {"on_each_member's_sign": {"agree": 4, "disagree": 0}, "on_each_pair's_order": {"agree": 5, "disagree": 0, "too_close_to_tell": 1}, "mean_difference": 0.738, "mean_absolute_difference_as_percent_of_the_mean_size": 11.5, "mean_absolute_difference_in_changes_between_members_as_percent_of_their_mean_size": 3.3}, "HSE06 against r²SCAN+rVV10": {"on_each_member's_sign": {"agree": 4, "disagree": 0}, "on_each_pair's_order": {"agree": 5, "disagree": 0, "too_close_to_tell": 1}, "mean_difference": 0.667, "mean_absolute_difference_as_percent_of_the_mean_size": 10.4, "mean_absolute_difference_in_changes_between_members_as_percent_of_their_mean_size": 3.3}}}, {"quantity": "the mean strain of the free lattice, in per cent", "methods_and_checks": ["Single points, in VASP unless another code is named, on r²SCAN+rVV10 structures that the learned potential PET-MAD searched, at 0 K with static nuclei. One-shot HSE06 is HSE06's energy and levels on r²SCAN+rVV10's orbitals, without self-consistency. It hasn't been checked against measurements. A search with twice the effort, from another seed, found a lower form, by over 0.02 J/m², in 0 of 40 bare films that keep their phase. The largest gain was 0.00 J/m², or 0% of their mean surface energy. The records give the forms so found, but a film with no such start may have missed as much."], "members": [{"member": "monoclinic (P2₁/c), (-101)", "r²SCAN+rVV10": 0.29}, {"member": "monoclinic (P2₁/c), (011)", "r²SCAN+rVV10": -0.14}, {"member": "monoclinic (P2₁/c), (110)", "r²SCAN+rVV10": 0.18}, {"member": "polar orthorhombic (Pca2₁), (011)", "note": "It has left its phase, as it was cut.", "r²SCAN+rVV10": -1.29}, {"member": "polar orthorhombic (Pca2₁), (101)", "note": "It has left its phase, as it was cut, and its middle fits the monoclinic (P2₁/c) crystal.", "r²SCAN+rVV10": -2.64}, {"member": "polar orthorhombic (Pca2₁), (110)", "r²SCAN+rVV10": 0.29}, {"member": "tetragonal (P4₂/nmc), (100)", "note": "It has left its phase, as it was cut.", "r²SCAN+rVV10": -0.75}, {"member": "tetragonal (P4₂/nmc), (112)", "note": "It has left its phase, as it was cut, and its middle fits the polar orthorhombic (Pca2₁) crystal. DFT relaxed no start in that phase.", "r²SCAN+rVV10": 0.48}]}, {"quantity": "the vacuum's level beside the polarisation's negative face, over that beside its positive one, in eV", "methods_and_checks": ["Single points, in VASP unless another code is named, on r²SCAN+rVV10 structures that the learned potential PET-MAD searched, at 0 K with static nuclei. One-shot HSE06 is HSE06's energy and levels on r²SCAN+rVV10's orbitals, without self-consistency. It hasn't been checked against measurements. A search with twice the effort, from another seed, found a lower form, by over 0.02 J/m², in 0 of 40 bare films that keep their phase. The largest gain was 0.00 J/m², or 0% of their mean surface energy. The records give the forms so found, but a film with no such start may have missed as much."], "members": [{"member": "polar orthorhombic (Pca2₁), (011)", "note": "It has left its phase, as it was cut.", "r²SCAN+rVV10": 0.0, "r²SCAN": 0.0, "PBEsol": 0.0, "LDA": 0.0}, {"member": "polar orthorhombic (Pca2₁), (101)", "note": "It has left its phase, as it was cut, and its middle fits the monoclinic (P2₁/c) crystal.", "r²SCAN+rVV10": -0.2, "r²SCAN": -0.2, "PBEsol": -0.18, "LDA": -0.16}], "agreement": {"margin": 0.05, "all methods": {"on_each_member's_sign": {"agree": 1, "disagree": 0, "too_close_to_tell": 1}, "on_each_pair's_order": {"agree": 1, "disagree": 0}}, "r²SCAN against r²SCAN+rVV10": {"on_each_member's_sign": {"agree": 1, "disagree": 0, "too_close_to_tell": 1}, "on_each_pair's_order": {"agree": 1, "disagree": 0}, "mean_difference": 0.0, "mean_absolute_difference_as_percent_of_the_mean_size": 0.0, "mean_absolute_difference_in_changes_between_members_as_percent_of_their_mean_size": 0.0}, "PBEsol against r²SCAN+rVV10": {"on_each_member's_sign": {"agree": 1, "disagree": 0, "too_close_to_tell": 1}, "on_each_pair's_order": {"agree": 1, "disagree": 0}, "mean_difference": 0.01, "mean_absolute_difference_as_percent_of_the_mean_size": 10.0, "mean_absolute_difference_in_changes_between_members_as_percent_of_their_mean_size": 10.0}, "LDA against r²SCAN+rVV10": {"on_each_member's_sign": {"agree": 1, "disagree": 0, "too_close_to_tell": 1}, "on_each_pair's_order": {"agree": 1, "disagree": 0}, "mean_difference": 0.02, "mean_absolute_difference_as_percent_of_the_mean_size": 20.0, "mean_absolute_difference_in_changes_between_members_as_percent_of_their_mean_size": 20.0}}}]}